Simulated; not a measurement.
{"material": "W(110) on TiAl-ended Ti₃AlN(001) (antiperovskite structure)", "family": "metal films on conducting carbides and nitrides", "design": {"metal": "W(110)", "substrate": "Ti3AlN(001):TiAl"}, "interface": "W(110) on TiAl-ended Ti₃AlN(001) (antiperovskite structure)", "metal_structure": "bcc", "model": "A clean film on a clean face, at 0 K. It is strained to a common cell with at least six of its atoms to a layer, and never to a smaller one or a multiple of that, even where the two lattices match, so it usually meets the face at many different sites. The work of adhesion is the work to part them, or twice the metal's surface energy if that is less. The contact angle follows from it by the Young–Dupré equation.", "method": "r²SCAN+rVV10 with PAW at 450 eV, in the DFT code. The learned potential PET-MAD searched for the face's reconstruction and the film's placing, and DFT relaxed the lowest that it found, with the ceramic's lower half held and the film's outer layers rigid. There is no dipole correction. Each material's crystal and surface energy, and an insulator's band edges, were calculated once beforehand, and aren't among this design's timed runs.", "check_against_measurements": {"summary": "The work of adhesion was compared with published wetting, mostly read at second hand (Samsonov 1980, Xiao 1996, Nicholas 1998, Frage 2002, and others). Nearly all is of liquid drops, whose works were divided by 0.78, the median ratio of the liquids' measured tensions to the calculated surface energies. Only six pairs on these crystals were scored, too few for a verdict. Changes between Ag, Cu, Co and Ni on TiN were 0.89 J/m² off, against 1.68 for predicting none. The one change of substrate was 2.7 J/m² off, against a single doubtful angle for Co on ZrN, so the least change is supported only for a change of metal. On TiN and TiC, Ag, Cu, Co and Sn came out 0.5 to 1.2 J/m² too high. Pairs that reacted in the laboratory or were disputed were left out, though some are allowed here, such as Co on TiC. The angle was not scored, and the height is unchecked. Those six are all on the rock salt structure. Two that were found later, Cu on Mo₂C and Ag on Ti₂SnC, were missed by 0.1 and 0.2 J/m². The second was calculated to wet fully, so its value is just twice silver's surface energy. The other structures are unchecked, as are films of Sb, Bi and compounds.", "properties": {"work of adhesion": {"bar": "missed, with an error in a change of 1.30 J/m² where at most 0.45 was allowed, on 4 independent changes where 8 were needed", "least_change_taken_as_resolved": "1.5 J/m²"}}}, "warnings": ["This face's ending names its highest atoms, or an ionic crystal's highest cation, which needn't make up its whole outer plane."], "work_of_adhesion_J_per_m2": 4.19, "work_to_part_J_per_m2": 4.19, "work_to_part_before_sides_relax_J_per_m2": 4.58, "work_to_part_by_PET_MAD_J_per_m2": 3.88, "given_back_as_sides_relax_J_per_m2": {"film": 0.12, "ceramic": 0.27}, "contact_angle_degrees": 86, "metal_surface_energy_J_per_m2": 3.91, "ceramic_surface_energy_mean_of_both_faces_J_per_m2": 2.02, "first_layer_above_highest_ceramic_atom_angstrom": 2.24, "first_layer_to_nearest_ceramic_atom": {"W–Ti": {"least_angstrom": 2.55, "mean_angstrom": 2.79, "film_atoms": 12, "film_atoms_near_the_least": 10, "near_means_within_angstrom": 0.35}, "W–Al": {"least_angstrom": 2.62, "mean_angstrom": 2.85, "film_atoms": 12, "film_atoms_near_the_least": 10, "near_means_within_angstrom": 0.35}, "W–N": {"least_angstrom": 4.44, "mean_angstrom": 4.67, "film_atoms": 12, "film_atoms_near_the_least": 10, "near_means_within_angstrom": 0.35}}, "in_the_top_angstrom_of_a_cell_of_the_bare_face": "1 Ti and 1 Al", "area_angstrom2": 84.2, "film_principal_strains": [0.0265, -0.0322], "angle_as_laid_between_film_shortest_in_plane_bond_and_face_shortest_repeat_degrees": 7.1, "k_mesh": [3, 3, 1], "crystals": ["Ti₃AlN is indexed in Pm-3m, with a = 4.105 Å, as DFT relaxed it. It started from the Materials Project's entry mp-10675, which PET-MAD relaxed first."], "structure_relaxed_by_PET_MAD": {"cell_angstrom": [[4.105, 8.209, 0.0], [-8.209, 4.105, 0.0], [0.0, 0.0, 26.424]], "elements": ["Ti", "Ti", "Ti", "Ti", "Ti", "Al", "Al", "Al", "Al", "Al", "Ti", "Ti", "Ti", "Ti", "Ti", "Ti", "Ti", "Ti", "Ti", "Ti", "N", "N", "N", "N", "N", "Ti", "Ti", "Ti", "Ti", "Ti", "Al", "Al", "Al", "Al", "Al", "Ti", "Ti", "Ti", "Ti", "Ti", "Ti", "Ti", "Ti", "Ti", "Ti", "N", "N", "N", "N", "N", "W", "W", "W", "W", "W", "W", "W", "W", "W", "W", "W", "W", "W", "W", "W", "W", "W", "W", "W", "W", "W", "W", "W", "W", "W", "W", "W", "W", "W", "W", "W", "W", "W", "W", "W", "W", "W", "W", "W", "W", "W", "W", "W", "W", "W", "W", "W", "W"], "positions_angstrom": [[-1.571, 1.934, 11.931], [-2.136, 6.468, 11.929], [-2.004, 9.952, 11.926], [-6.654, 6.291, 11.942], [2.048, 6.181, 11.822], [-4.072, 4.031, 11.9], [-4.342, 8.218, 11.927], [-3.987, 12.055, 11.8], [-0.108, 4.379, 11.801], [0.203, 8.218, 11.937], [-2.148, 4.131, 9.805], [-2.055, 8.208, 9.735], [-6.055, 4.071, 9.81], [2.008, 4.115, 9.749], [2.088, 8.2, 9.751], [-4.053, 1.992, 9.821], [-4.16, 6.212, 9.822], [-4.077, 10.223, 9.723], [0.003, 2.044, 9.716], [-0.04, 6.196, 9.723], [-2.012, 2.062, 9.833], [-2.107, 6.181, 9.813], [-2.004, 10.232, 9.808], [-6.189, 6.141, 9.847], [2.048, 6.158, 9.745], [-2.052, 2.052, 7.698], [-2.052, 6.157, 7.698], [-2.052, 10.262, 7.698], [-6.157, 6.157, 7.698], [2.052, 6.157, 7.698], [-4.105, 4.105, 7.698], [-4.105, 8.209, 7.698], [0.0, 0.0, 7.698], [0.0, 4.105, 7.698], [0.0, 8.209, 7.698], [-2.052, 4.105, 5.819], [-2.052, 8.21, 5.819], [-6.157, 4.105, 5.819], [2.052, 4.105, 5.819], [2.052, 8.21, 5.819], [-4.104, 2.052, 5.82], [-4.104, 6.157, 5.82], [-4.104, 10.262, 5.82], [0.0, 2.052, 5.82], [0.0, 6.157, 5.82], [-2.052, 2.053, 5.5], [-2.052, 6.158, 5.5], [-2.052, 10.262, 5.5], [-6.156, 6.158, 5.5], [2.053, 6.158, 5.5], [1.831, 7.614, 14.166], [3.923, 11.575, 14.237], [1.372, 10.321, 14.229], [-0.951, 8.9, 14.256], [3.661, 14.365, 14.112], [1.254, 13.006, 14.176], [-1.339, 11.664, 14.161], [-3.728, 10.283, 14.11], [0.878, 15.745, 14.256], [-1.459, 14.342, 14.259], [4.208, 8.975, 14.236], [6.306, 12.937, 14.156], [3.207, 6.847, 16.422], [5.271, 10.953, 16.465], [2.857, 9.597, 16.463], [0.469, 8.215, 16.441], [4.922, 13.701, 16.423], [2.533, 12.335, 16.449], [0.118, 10.964, 16.448], [-2.278, 9.602, 16.455], [2.198, 15.053, 16.46], [-0.199, 13.686, 16.454], [-2.616, 12.315, 16.449], [-0.547, 16.44, 16.445], [1.84, 7.536, 18.688], [3.892, 11.641, 18.688], [1.498, 10.273, 18.688], [-0.896, 8.904, 18.688], [3.55, 14.377, 18.688], [1.156, 13.009, 18.688], [-1.238, 11.641, 18.688], [-3.633, 10.273, 18.688], [0.814, 15.746, 18.688], [-1.58, 14.377, 18.688], [4.234, 8.904, 18.688], [6.287, 13.009, 18.688], [3.208, 6.852, 20.924], [5.261, 10.957, 20.924], [2.866, 9.588, 20.924], [0.472, 8.22, 20.924], [4.919, 13.693, 20.924], [2.524, 12.325, 20.924], [0.13, 10.957, 20.924], [-2.264, 9.588, 20.924], [2.182, 15.061, 20.924], [-0.212, 13.693, 20.924], [-2.607, 12.325, 20.924], [-0.554, 16.43, 20.924]]}, "structure_relaxed_by_DFT": {"cell_angstrom": [[4.105, 8.209, 0.0], [-8.209, 4.105, 0.0], [0.0, 0.0, 26.424]], "elements": ["Ti", "Ti", "Ti", "Ti", "Ti", "Al", "Al", "Al", "Al", "Al", "Ti", "Ti", "Ti", "Ti", "Ti", "Ti", "Ti", "Ti", "Ti", "Ti", "N", "N", "N", "N", "N", "Ti", "Ti", "Ti", "Ti", "Ti", "Al", "Al", "Al", "Al", "Al", "Ti", "Ti", "Ti", "Ti", "Ti", "Ti", "Ti", "Ti", "Ti", "Ti", "N", "N", "N", "N", "N", "W", "W", "W", "W", "W", "W", "W", "W", "W", "W", "W", "W", "W", "W", "W", "W", "W", "W", "W", "W", "W", "W", "W", "W", "W", "W", "W", "W", "W", "W", "W", "W", "W", "W", "W", "W", "W", "W", "W", "W", "W", "W", "W", "W", "W", "W", "W", "W"], "positions_angstrom": [[-1.572, 1.921, 11.918], [-2.158, 6.437, 11.916], [-1.986, 9.982, 11.91], [-6.655, 6.304, 11.925], [2.052, 6.18, 11.783], [-4.089, 4.063, 11.875], [-4.329, 8.235, 11.901], [-3.993, 12.059, 11.78], [-0.102, 4.382, 11.785], [0.193, 8.202, 11.907], [-2.14, 4.127, 9.801], [-2.056, 8.21, 9.732], [-6.062, 4.082, 9.809], [2.003, 4.117, 9.736], [2.09, 8.202, 9.735], [-4.056, 1.976, 9.796], [-4.155, 6.234, 9.802], [-4.066, 10.242, 9.734], [0.003, 2.05, 9.709], [-0.044, 6.188, 9.737], [-2.032, 2.066, 9.816], [-2.108, 6.175, 9.791], [-2.001, 10.243, 9.788], [-6.172, 6.142, 9.824], [2.049, 6.16, 9.722], [-2.052, 2.052, 7.698], [-2.052, 6.157, 7.698], [-2.052, 10.262, 7.698], [-6.157, 6.157, 7.698], [2.052, 6.157, 7.698], [-4.105, 4.105, 7.698], [-4.105, 8.209, 7.698], [0.0, 0.0, 7.698], [0.0, 4.105, 7.698], [0.0, 8.209, 7.698], [-2.052, 4.105, 5.819], [-2.052, 8.21, 5.819], [-6.157, 4.105, 5.819], [2.052, 4.105, 5.819], [2.052, 8.21, 5.819], [-4.104, 2.052, 5.82], [-4.104, 6.157, 5.82], [-4.104, 10.262, 5.82], [0.0, 2.052, 5.82], [0.0, 6.157, 5.82], [-2.052, 2.053, 5.5], [-2.052, 6.158, 5.5], [-2.052, 10.262, 5.5], [-6.156, 6.158, 5.5], [2.053, 6.158, 5.5], [1.832, 7.61, 14.132], [3.921, 11.575, 14.198], [1.378, 10.303, 14.202], [-0.942, 8.886, 14.214], [3.643, 14.367, 14.073], [1.228, 13.005, 14.157], [-1.322, 11.653, 14.14], [-3.718, 10.275, 14.069], [0.864, 15.754, 14.215], [-1.468, 14.348, 14.224], [4.205, 8.966, 14.198], [6.3, 12.933, 14.122], [3.207, 6.844, 16.351], [5.267, 10.952, 16.389], [2.857, 9.592, 16.388], [0.469, 8.208, 16.376], [4.921, 13.698, 16.352], [2.532, 12.33, 16.378], [0.119, 10.958, 16.386], [-2.281, 9.604, 16.379], [2.2, 15.046, 16.383], [-0.203, 13.688, 16.391], [-2.616, 12.316, 16.379], [-0.551, 16.442, 16.377], [1.84, 7.536, 18.612], [3.892, 11.64, 18.612], [1.498, 10.272, 18.612], [-0.896, 8.904, 18.612], [3.55, 14.377, 18.612], [1.156, 13.009, 18.612], [-1.238, 11.64, 18.612], [-3.633, 10.272, 18.612], [0.814, 15.745, 18.612], [-1.581, 14.377, 18.612], [4.234, 8.904, 18.612], [6.287, 13.009, 18.612], [3.208, 6.852, 20.847], [5.261, 10.956, 20.847], [2.866, 9.588, 20.847], [0.472, 8.22, 20.847], [4.919, 13.693, 20.847], [2.524, 12.325, 20.847], [0.13, 10.956, 20.847], [-2.265, 9.588, 20.847], [2.182, 15.061, 20.847], [-0.212, 13.693, 20.847], [-2.607, 12.325, 20.847], [-0.554, 16.429, 20.847]]}, "notes_on_the_results": {"warnings": ["The ceramic itself would cleave for less than the work of adhesion, at 4.04 J/m²."]}, "run_times": ["search of a film's placings with PET-MAD (98 atoms): 43 s on 16 vCPUs (AMD EPYC).", "r²SCAN+rVV10 relaxation of a slab, 5 runs (48 to 98 atoms): 39 to 203 s each on 16 vCPUs (AMD EPYC, Intel Xeon)."]}